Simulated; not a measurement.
{"formula": "CsK2In3Cl6", "space_group": "C2/m", "property": "Bader charges", "method": {"name": "r²SCAN+rVV10, with Bader's analysis of the density", "program": "our DFT code", "known_error": "In our tests on over 100 crystals, our DFT code's and VASP's mean charges of an element differed by 0.01 e in the median, and by about 0.3 e at most, in perchlorates, where our DFT code's match a calculation with all the electrons."}, "notes": ["A Bader charge is not an oxidation state: in a salt it's usually smaller, and in an alloy it also counts how the atoms share the space.", "Our own script averages the atoms' charges, and gives any maximum of the density on a bond between two like atoms of a non-metal or metalloid to those atoms.", "The remaining notes are on the crystal's structure and ground state.", "The gap of a halide in r²SCAN+rVV10 is typically 25 to 35% too narrow, by our tests."], "values": {"mean_charges_e": {"Cs": 0.84, "K": 0.85, "In": 0.76, "Cl": -0.8}, "mean_basin_volumes_Å3": {"Cs": 37.9, "K": 21.2, "In": 32.0, "Cl": 35.4}}, "structure": {"cell": {"a": 19.489, "b": 4.563, "c": 8.77, "beta": 94.07}, "sites": [["Cs", "2a", 0, 0, 0], ["K", "4i", 0.3255, 0, 0.6298], ["In", "2c", 0, 0, 0.5], ["In", "4i", 0.3368, 0, 0.1356], ["Cl", "4i", 0.1674, 0, 0.6222], ["Cl", "4i", 0.1958, 0, 0.1329], ["Cl", "4i", 0.4755, 0, 0.7246]], "relaxed_in": "r²SCAN+rVV10", "starting_structure": "a calculated one from the Alexandria database"}, "ground_state": {"method": "r²SCAN+rVV10", "program": "our DFT code", "energy_above_hull_meV_per_atom": 97, "magnetic_order": "none"}, "run_times": {"this_property": ["Our DFT code, r²SCAN+rVV10 single point with Bader charges (12 atoms, 120 k-points): 15 s on 16 vCPUs (Intel Xeon)."]}}